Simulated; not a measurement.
{"formula": "FeF3", "space_group": "Pm-3m", "property": "lattice thermal conductivity", "of": {"temperature_K": 300}, "method": {"name": "harmonic phonons by finite displacements in r²SCAN+U", "program": "Our DFT code for the forces and phonopy 4.13 for the interpolation, with our own scripts for the force constants and sums", "known_error": "In our tests of r²SCAN, 11 of 136 crystals with a measured structure had an imaginary mode, and in 7 crystals whose lowest mode was at 20i to 73i cm⁻¹, VASP's lay within 9 cm⁻¹ of it."}, "notes": ["The remaining notes are on the crystal's structure and ground state.", "In our tests on five chlorides and bromides, the gap in r²SCAN with a U was up to 1.5 eV too narrow. We have tested no fluoride, whose gap may be several eV too narrow.", "r²SCAN+U can choose the wrong magnetic order, or give one to a crystal that really has none."], "caution": "Some of these results are doubtful; see the notes after them.", "structure": {"cell": {"a": 3.855}, "sites": [["Fe", "1a", 0, 0, 0], ["F", "3d", 0.5, 0, 0]], "relaxed_in": "r²SCAN+U (U = 2.5 eV on Fe)", "starting_structure": "a calculated one from the Materials Cloud three-dimensional crystals database, as copied in the data set Massive Atomic Diversity"}, "values": {"conductivity_W_per_m_K": null}, "ground_state": {"method": "r²SCAN+U", "program": "our DFT code", "energy_above_hull_meV_per_atom": 9, "magnetic_order": "antiferromagnetic"}, "notes_on_the_results": {"notes": ["No conductivity was calculated, since the Boltzmann equation needs every phonon to be real.", "There are imaginary modes at 2 of the 6 wavevectors that were calculated. The lowest calculated mode is 48i cm⁻¹ at R. It has 100% of its kinetic energy on F. F moves furthest. So the crystal would distort at 0 K, unless zero-point motion prevents it. Heat can make such a structure stable, which harmonic phonons can't show.", "The remaining notes are on the crystal's structure and ground state.", "The crystal lies 9 meV per atom above another structure of this formula, a measured one (COD 1000476) in space group R-3c."]}, "run_times": {"this_property": ["Our DFT code, r²SCAN+U single point, 4 runs (8 atoms, 128 k-points, spin-polarised): 8 to 23 s each on 4 vCPUs (AMD EPYC), summing to 64 s.", "Our DFT code, r²SCAN+U single point, 9 runs (spin-polarised): from 9 s (16 atoms, 64 k-points) to 20 s (32 atoms, 32 k-points) on 16 vCPUs (AMD EPYC), summing to 2.3 min.", "Our DFT code, PBEsol+U single point, 2 runs (8 atoms, spin-polarised): 6 s (5×5×5 k-mesh) and 8 s (7×7×7 k-mesh) on 4 vCPUs (AMD EPYC).", "Our DFT code, PBEsol+U relaxation (8 atoms, 5×5×5 k-mesh, spin-polarised, 4 steps): 11 s on 4 vCPUs (AMD EPYC).", "Our DFT code, PBEsol+U single point with band energies, 2 runs (8 atoms, 7×7×7 k-mesh, spin-polarised): 8 s (bands at 22 k-points) and 10 s (bands at 33 k-points) on 4 vCPUs (AMD EPYC).", "Our DFT code, PBEsol+U DFPT permittivity and Born charges with their ground state (8 atoms, 5×5×5 k-mesh, spin-polarised): 33 s on 4 vCPUs (AMD EPYC).", "phonopy, phonon spectrum and thermal properties from given force constants (4 atoms): 2 s on 4 vCPUs (AMD EPYC).", "phonopy, phonon density of states from given force constants (4 atoms): 3 s on 4 vCPUs (AMD EPYC).", "Together these used 47 vCPU-minutes."]}}